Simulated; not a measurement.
{"molecule": "BH3(py)", "what": "The cross section and rate for the ionisation of trihydrido(pyridine)boron by electrons, with its polarisability, in the gas", "formula": "C5H8BN", "ligands": {"py": "pyridine"}, "about": "Each species is calculated as one molecule in vacuum, in its lowest form found. Molecules are chosen to fill series, and some have never been made.", "series": ["The ions of MH3(py), in the gas", "The ions of B(py)X3, in the gas", "The ions of BH3L (L neutral), in the gas"], "method": {"structure": "The lowest form found of the neutral, a singlet, from starts that the learned potential OrbMol-v2 proposed. It was relaxed in ωB97X-D3(BJ), in PySCF.", "cross_section": "The binary-encounter-Bethe (BEB) model of Kim and Rudd (Phys. Rev. A 50, 3954), a formula with no fitted constant, on the binding and kinetic energies of Hartree–Fock orbitals from PySCF 2.15.1. Those are in def2-TZVP. The level with the largest share (95%) of the orbital that ωB97X-D3(BJ)'s ion lacks is moved to ωB97M-V's vertical ionisation energy, as is any that lies above that, and the others keep Hartree–Fock's energies, which are often too deep. The rates depend strongly on those levels, so they're rougher than the peak. It's the total over all the ions that a collision gives, but leaves out excitation followed by autoionisation. Orbitals of like energies are listed together.", "on_G₀W₀'s_levels": "The same sum, on ωB97X-D3(BJ)'s orbitals in that basis, with their binding energies from PySCF's G₀W₀ (density-fitted, by analytic continuation), and with no level moved. Each estimates a band of the photoelectron spectrum, without spin–orbit coupling, though beyond about 20 eV a real band often breaks up into satellites. Levels that DFT puts deeper than 40 eV only keep DFT's energies, and are marked so. A level's make-up is Löwdin's, in the free atoms' orbitals.", "dipole_and_polarisability": "ωB97M-V without its VV10 term, in PySCF, with all electrons in x2c-TZVPPall and diffuse functions. The polarisability is the electronic part alone, from the dipole in small static fields."}, "checks_against_measurements": ["On 13 measured peak cross sections of main-group molecules (etchants, CO2 and halides of Si, Ga, Ge and Sn), BEB on Hartree–Fock's levels is off by a mean of 1.54 Å² (20.6%), and it misses the limits that were set beforehand (20% in values, 50% in their differences, and 85% of those with the right sign). Its mean signed error is -9.8%, and its largest is 3.71 Å². Its differences between related molecules are 38% off, and 10 of the 11 that are clearly not zero have the right sign. On those 13, BEB on G₀W₀'s levels is off by 22.7%, and misses the limits too. On 7 more (alcohols, oxides of nitrogen and C2H2), which are too few to judge, the two are off by 12.5% and 20.6%, or 16.1% and 19.5% with a rough value for SiMe4.", "The rates, and the cross sections away from the peak, aren't checked.", "On 240 measured photoelectron bands up to 20 eV, of 50 small closed-shell molecules with no metal (matched in order), G₀W₀ is off by a mean of 0.24 eV (1.6%) and at most 1.0 eV, which passes the limit of 3% that was set beforehand. On 58 measured first bands of closed shells, many with heavy atoms, G₀W₀ is off by a mean of 0.15 eV (1.3%) and at most 0.5 eV, which passes the limit of 3% that was set beforehand. Radicals' aren't checked.", "On 16 measured polarisabilities (of hydrides, halides, three metallocenes and OsO4), ωB97M-V is off by a mean of 0.31 Å³ (3.6%), which passes the limit of 6% that was set beforehand, as do its trends. It had no case like this one, so this counts as unchecked."], "vertical_ionisation_energy_eV": {"ωB97M-V": 9.69, "PBE0-D3(BJ)": 9.45, "r²SCAN-D4": 9.32, "B2GP-PLYP-D3(BJ)": 9.64, "CCSD(T)": 9.84}, "Hartree–Fock_orbitals_[binding_eV,kinetic_eV,electrons]": [[10.3, 25.3, 2, "moved to the ionisation energy"], [10.4, 28.7, 2], [11.1, 19.8, 2], [12.3, 26.1, 2], [13.4, 38.8, 2], [15.1, 38.4, 2], [15.7, 33.2, 2], [16.3, 29.5, 2], [17.3, 32.9, 2], [18.4, 31.4, 2], [18.9, 35.6, 2], [19.2, 42.1, 2], [21.3, 29.0, 2], [24.5, 42.3, 4], [29.2, 44.1, 2], [30.7, 43.9, 2], [35.9, 49.9, 2], [204.5, 296.6, 2], [307.4, 435.9, 10], [425.5, 601.9, 2]], "BEB_cross_section_Å²": {"10 eV": 0.0495, "12 eV": 0.703, "15 eV": 2.26, "20 eV": 5.17, "30 eV": 9.81, "50 eV": 13.8, "70 eV": 14.6, "100 eV": 14.2, "200 eV": 11.3, "500 eV": 6.63, "1000 eV": 4.02}, "its_peak": {"eV": 74, "Å²": 14.6}, "BEB_rate_coefficient_for_Maxwellian_electrons_m³_per_s": {"kT = 2 eV": {"value": 3.7e-16, "with_the_methods'_highest_and_lowest_ionisation_energies": [3.6e-16, 4.2e-16]}, "kT = 3 eV": {"value": 3e-15, "with_the_methods'_highest_and_lowest_ionisation_energies": [2.9e-15, 3.2e-15]}, "kT = 5 eV": {"value": 1.9e-14, "with_the_methods'_highest_and_lowest_ionisation_energies": [1.9e-14, 2e-14]}, "kT = 10 eV": {"value": 1e-13, "with_the_methods'_highest_and_lowest_ionisation_energies": [9.9e-14, 1e-13]}}, "on_G₀W₀'s_levels": {"G₀W₀_levels_[binding_eV,kinetic_eV,electrons,make-up]": [[9.9, 23.6, 2, "43% H 1s, 34% B 2p"], [10.5, 20.4, 2, "50% H 1s, 44% B 2p"], [10.6, 30.9, 2, "97% C 2p"], [11.9, 31.1, 2, "60% C 2p, 21% N 2p"], [12.2, 38.4, 2, "28% N 2p, 27% H 1s"], [14.0, 39.2, 2, "61% C 2p, 29% H 1s"], [14.4, 33.9, 2, "48% C 2p, 35% H 1s"], [15.0, 30.9, 2, "56% C 2p, 37% N 2p"], [15.9, 33.6, 2, "71% C 2p, 25% H 1s"], [16.8, 32.6, 2, "48% C 2p, 30% H 1s"], [17.1, 36.9, 2, "34% H 1s, 26% C 2p"], [17.3, 42.4, 2, "75% C 2p"], [19.2, 28.9, 2, "40% C 2p, 22% H 1s"], [21.6, 43.1, 4, "40% C 2p, 29% C 2s"], [25.2, 45.1, 2, "59% C 2s"], [26.3, 44.9, 2, "55% C 2s, 25% C 2p"], [30.5, 50.6, 2, "39% N 2s, 31% C 2s"], [184.1, 296.2, 2, "99% B 1s", "DFT's"], [281.2, 435.4, 10, "99% C 1s", "DFT's"], [394.3, 601.3, 2, "99% N 1s", "DFT's"]], "BEB_cross_section_Å²": {"10 eV": 0.0115, "12 eV": 0.732, "15 eV": 2.52, "20 eV": 6.0, "30 eV": 11.2, "50 eV": 15.4, "70 eV": 16.2, "100 eV": 15.7, "200 eV": 12.4, "500 eV": 7.23, "1000 eV": 4.37}, "its_peak": {"eV": 72, "Å²": 16.2}, "BEB_rate_coefficient_for_Maxwellian_electrons_m³_per_s": {"kT = 2 eV": 4.1e-16, "kT = 3 eV": 3.4e-15, "kT = 5 eV": 2.2e-14, "kT = 10 eV": 1.1e-13}, "agreement": "Its first level, at 9.93 eV, is 2% above ωB97M-V's vertical ionisation energy. Its peak is 11% above that on Hartree–Fock's levels, and its rate at kT = 3 eV is 12% above theirs."}, "in_ωB97M-V": {"dipole_moment_D": 6.69, "mean_polarisability_Å³": 12.5}, "atoms_in_ωB97X-D3(BJ)_Å": "B 0.000 0.000 0.000; H -0.181 1.197 -0.140; H -0.279 -0.635 -0.999; H -0.508 -0.437 1.014; C 2.404 -0.226 -0.875; C 3.785 -0.310 -0.756; C 4.352 -0.332 0.518; C 3.510 -0.270 1.627; C 2.137 -0.188 1.424; N 1.603 -0.164 0.197; H 1.894 -0.207 -1.839; H 4.402 -0.360 -1.656; H 5.436 -0.401 0.644; H 3.905 -0.288 2.645; H 1.421 -0.140 2.244", "run_times": ["ωB97X-D3(BJ) relaxations of a neutral species, with its vibrations, and its single points in four functionals and with spin–orbit coupling, and its ions at that structure, its Hartree–Fock orbitals and its dipole in small fields, in PySCF (15 atoms): 510 s on 8 vCPUs (AMD EPYC).", "ωB97X-D3(BJ) single points of a neutral and its cation, with the neutral's Hartree–Fock orbitals and G0W0 levels, in PySCF (15 atoms): 71 s on 4 vCPUs (AMD EPYC)."]}